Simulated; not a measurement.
{"formula": "La4Ni3O10", "space_group": "I4/mmm", "property": "phonon-limited electrical resistivity", "method": {"name": "An attempt at harmonic phonons and their coupling to the electrons by linear response in r²SCAN, without spin–orbit coupling", "program": "dft", "known_error": "In our tests, several metals that have been made had an imaginary phonon in PBEsol, and of the 48 that didn't, three had one in r²SCAN."}, "notes": ["The run wasn't on the structure given, but on the one to which it relaxes again in r²SCAN without moments.", "The remaining notes are on the crystal's structure and ground state.", "A measured crystal that otherwise matches it is reported with a distortion to a lower symmetry, which the calculated one lacks.", "A real form can lie above another if it is made at high pressure or temperature. DFT can also misrank two forms, as r²SCAN puts rutile above anatase, and hcp Co above bcc.", "Without a U, r²SCAN can turn an insulating oxide or halide with moments into a metal.", "r²SCAN can give a metal moments that are too large, or that the real one lacks, and can choose the wrong order."], "caution": "The crystal's structure or ground state is in some doubt; see the notes after the results.", "structure": {"cell": {"a": 3.827, "c": 27.973}, "sites": [["La", "4e", 0, 0, 0.3018], ["La", "4e", 0, 0, 0.4331], ["Ni", "2a", 0, 0, 0], ["Ni", "4e", 0, 0, 0.1393], ["O", "4c", 0, 0.5, 0], ["O", "4e", 0, 0, 0.0683], ["O", "4e", 0, 0, 0.2163], ["O", "8g", 0, 0.5, 0.139]], "relaxed_in": "r²SCAN", "starting_structure": "a calculated one from the Materials Project"}, "values": {"resistivity_300K_microohm_cm": null}, "ground_state": {"method": "r²SCAN", "program": "dft", "energy_above_hull_meV_per_atom": 10, "magnetic_order": "ferrimagnetic", "kind_of_order_is_decided_in_this_method": false}, "notes_on_the_results": {"notes": ["No value is given. The ground state has moments, which a run in PBEsol didn't keep, and this calculation is of the crystal without them.", "In r²SCAN it has an imaginary harmonic phonon, of 7.4i meV at q = (0.4, 0.4, 0) in the reciprocal axes of the cell that is given. The crystal may distort, or be held by its atoms' own motion, or the functional may be wrong. In that phonon, O has 100% of the atoms' mean square displacement. That displacement is 99% in the plane of a and b. Of the mean square motion between O and its nearest neighbours (Ni), nearly all is across the bonds. The run stops at the first phonon past about 2.5i meV, so any that it hadn't reached may be more strongly imaginary. There were 2 runs, in which the phonons' mesh, the k-points and the Fermi surface's mesh stood for supercells of the following widths. At 11, 34 and 92 Å, some phonons came out imaginary between the calculated wavevectors. At 19, 38 and 114 Å, a calculated phonon was imaginary, at 7.4i meV.", "The remaining notes are on the crystal's structure and ground state.", "The crystal lies 10 meV per atom above another structure of this formula, a measured one (COD 1521522) in space group Cmce.", "The magnetic order is undecided, since most of the net moment is that of Ni spins, alone or in chains or layers, on which the other spins' couplings largely cancel, and no order was obtained that differs only in that these alternate.", "The Ni ions lie on a symmetry axis and, by a rough count from the net moment, may have their d level partly filled, and no run started from a Jahn–Teller distortion that alternates from ion to ion. So r²SCAN could have missed a gap that needs such a distortion, or an order of the orbitals or charges.", "In its magnetic order, a distortion shifts atoms by up to 0.02 Å, which is averaged out in the structure that is given."]}, "run_times": {"this_property": ["r²SCAN single point, 2 runs (17 atoms): 10 s (49 k-points) and 37 s (484 k-points) on 4 vCPUs (AMD EPYC).", "r²SCAN relaxation (17 atoms, 200 k-points, 6 steps): 18 s on 16 vCPUs (AMD EPYC).", "r²SCAN DFPT electron–phonon coupling with its ground state, Boltzmann resistivity and Eliashberg equations, stopped early after an imaginary phonon, 2 runs (17 atoms): 6.5 h (243 k-points, 9-point q-mesh) and 6.8 h (200 k-points, 25-point q-mesh) on 60 vCPUs (Intel Xeon).", "Together these used 799 vCPU-hours."]}}